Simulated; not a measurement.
{"step": "CH2CCHC* → CHCCHC* + H*", "face": "IrAl(110)", "about": "Part of a network of reactions for the thermal atomic layer deposition of IrAl on itself. The slab was cut from the crystal at rev-vdW-DF2's lattice (a = 3.006 Å), and is 6.5 Å thick, with its lowest 50% of atoms held and Al and Ir outermost. In rev-vdW-DF2 it had the lowest surface energy, by only 1 to 3%, of 8 endings of 5 low-index faces that aren't polar, each in its smallest cell, at chemical potentials midway between those of the film's equilibria with its two neighbouring solids. In rev-vdW-DF2's tests of this slab with Cl, CO and an adatom, a finer k-mesh than the energies' moved an energy of adsorption by up to 0.04 eV (2.2%), a wider cell (where the site was the same) by 0.02 eV (1.0%), and more held layers by 0.08 eV (4.1%), where the percentages are of those energies' mean size.", "method": "Plane-wave PAW DFT in our DFT code. rev-vdW-DF2 made the structures and vibrations, from starts that learned potentials proposed, and r²SCAN+rVV10, optB88-vdW and RPBE are single points on those structures. optB88-vdW is close kin to rev-vdW-DF2, so their agreement shows little, and RPBE has no dispersion, so it binds large fragments too weakly. A star marks what is adsorbed. Each fragment is alone in its cell on a clean face, where a film that grows is crowded and rough. Energies are electronic, with no zero-point energy unless they say so. The slab is Al32Ir32, with its lowest 32 atoms held, in a cell of 1.02 nm² by 22.5 Å, with a dipole correction. Its k-mesh is 2×2 shifted for structures and 3×3 for energies, which are extrapolated from a Gaussian smearing of 0.2 eV. Each energy had a search for lower electronic states. rev-vdW-DF2's also tested for a magnet, and the other methods have spin only where it found one. Wavenumbers are with the slab held still, so by the reduced mass the stretch of a bond to one of its atoms is too low, by up to about half where that atom is much the lighter. Reactants and products are each at their lowest found, and apart, from runs that aren't among those timed here. Atoms count as bonded within 1.22 times the sum of their covalent radii plus 0.1 Å, and hollows of different stacking aren't told apart.", "search": "The learned potential PET-MAD began 18 scans and 40 guesses with the bonds half made, and refined the lowest, which it also tried at 24 other places. Another learned potential climbed from 32 copies of the lowest tops. DFT tried 3 of the lowest paths, and a lower one may exist. Moves between sites and conformers are taken to be faster than the step. One calculator jumped between all these structures, which is the likely cause of any warning on its trajectory's energy.", "known_errors": ["Against 15 barriers of small molecules on Ru, Rh, Ir and NiAl, derived from measurements (three are those of functionals that match molecular beams, one of them RPBE), the mean absolute error was 0.41 eV (46% of the mean size) in rev-vdW-DF2, 0.50 (55%) in r²SCAN+rVV10, 0.35 (39%) in optB88-vdW and 0.16 (18%) in RPBE. On average rev-vdW-DF2 put the 7 from the gas 0.56 eV (77%) too low, the 5 splittings on the surface 0.29 eV (31%) too low and the 3 recombinations 0.28 eV (22%) too high. In rev-vdW-DF2, 29 differences between them of over 0.2 eV (0.87 on average) were 58% off, and 86% had the right sign. So rev-vdW-DF2 missed our pass mark (0.2 eV and 25%, with differences under 50% off and 85% right in sign). RPBE met it. Trends between faces are barely tested. No measured case had a halogen, a precursor or a large ligand, or was on Mo or a silicide.", "A random 162 steps were searched again on PET-MAD alone, about three times as hard and from another seed. In rev-vdW-DF2 its top was over 0.1 eV lower (about 14% of a typical barrier) in 24, and that much higher in 11. Only 10 of the lower ones were converged saddles that lead to the products, and those were at most 0.5 eV lower.", "As a test of the program alone, VASP made r²SCAN+rVV10 single points on the same structures for 1099 steps of smaller fragments without spin. Its barriers differed from our DFT code's by a mean 0.004 eV (0.6% of their mean size), and by at most 0.03."], "outcome": "The top is a saddle that was converged on DFT's forces, with a negative curvature along its mode. DFT relaxations from its two sides gave the structures before and after it. Those could stop at 0.05 eV/Å, so either may be a shelf and no true minimum.", "top_above_the_reactants_eV": {"rev-vdW-DF2": 0.73, "r²SCAN+rVV10": 0.66, "optB88-vdW": 0.89, "RPBE": 0.68, "range": "0.23 eV, 31% of their mean size (0.23 eV without RPBE)"}, "reaction_energy_eV": {"rev-vdW-DF2": -0.22, "r²SCAN+rVV10": -0.37, "optB88-vdW": -0.1, "RPBE": -0.18, "range": "0.27 eV, 124% of their mean size (0.27 eV without RPBE)", "signs": "agree"}, "rates": {"about": "By transition-state theory, at kT/h over the highest in free energy of the top and the two sides, with no tunnelling, diffusion or count of equivalent paths. Where two fragments meet, a constant is per site, and is to be multiplied by both coverages. The adsorbate's atoms vibrate harmonically on a rigid slab, with imaginary modes and those under 50 cm⁻¹ raised to that, which understates the entropy of what is loosely bound.", "°C": [200, 300, 400], "forward": {"rev-vdW-DF2_zero_point_change_to_the_top_eV": -0.17, "rev-vdW-DF2_prefactor_over_the_top_at_300_°C_per_s": "2.0e+13", "log10_rate_constant_per_s": {"rev-vdW-DF2": [7.2, 8.3, 9.1], "r²SCAN+rVV10": [7.9, 9.0, 9.7], "optB88-vdW": [5.5, 7.0, 8.0], "RPBE": [7.7, 8.8, 9.5], "range": [2.4, 2.0, 1.7], "range_without_RPBE": [2.4, 2.0, 1.7]}}, "backward": {"rev-vdW-DF2_zero_point_change_to_the_top_eV": -0.02, "rev-vdW-DF2_prefactor_over_the_top_at_300_°C_per_s": "6.7e+12", "log10_rate_constant_per_s": {"rev-vdW-DF2": [2.9, 4.6, 5.9], "r²SCAN+rVV10": [2.0, 3.9, 5.3], "optB88-vdW": [2.5, 4.3, 5.6], "RPBE": [3.8, 5.4, 6.5], "range": [1.8, 1.5, 1.2], "range_without_RPBE": [0.9, 0.7, 0.6]}}}, "in_rev-vdW-DF2": {"apart": {"CH2CCHC*": "C to 1 Al and 2 Ir; C to 1 Al; C to 1 Al and 1 Ir; C to 1 Ir", "CHCCHC*": "C to 1 Al and 2 Ir; C to 1 Ir; C to 2 Al and 1 Ir (×2)", "H*": "H to 1 Ir"}, "along_the_path": {"before": {"eV_against_the_top_on_the_structures_mesh": -0.43, "parting_C5–H6_Å": 1.09, "bonded": "C to 1 Al and 1 Ir (×2); C to 1 Al (×2)"}, "top": {"eV_against_the_top_on_the_structures_mesh": 0.0, "parting_C5–H6_Å": 1.49, "bonded": "C to 1 Al and 2 Ir; C to 1 Al and 1 Ir (×2); H to 1 Ir"}, "after": {"eV_against_the_top_on_the_structures_mesh": -0.41, "parting_C5–H6_Å": 2.4, "bonded": "C to 1 Al and 2 Ir; C to 1 Al and 1 Ir (×2); H to 1 Ir"}}, "at_the_top": {"bonds_to_the_slab_Å": {"C1–Ir(s)": [1.92, 2.29], "C1–Al(s)": [2.21], "C4–Ir(s)": [2.04], "C4–Al(s)": [2.4], "C5–Al(s)": [2.22], "C5–Ir(s)": [2.25], "H6–Ir(s)": [1.68]}, "own_bonds_Å": {"C1–C2": 1.39, "C2–H3": 1.1, "C2–C4": 1.44, "C4–C5": 1.38, "C5–H7": 1.1}, "bader_charge_e": -1.22, "bader_charges_e": {"C1": -0.65, "C2": -0.02, "H3": 0.06, "C4": -0.27, "C5": -0.43, "H6": 0.01, "H7": 0.07}, "work_function_eV": {"clean": 5.22, "with_it": 4.58}, "d_band_centre_of_the_bonded_atoms_when_clean_eV": -1.69, "largest_move_of_a_slab_atom_Å": 0.24, "wavenumbers_cm-1": "817i 147 208 277 346 397 448 464 529 609 658 754 826 998 1112 1168 1373 1440 1843 3016 3021", "structure_Å": "C1 0.00 0.00 1.25; C2 -0.93 -0.46 2.18; H3 -1.17 -0.01 3.16; C4 -1.43 -1.66 1.57; C5 -2.38 -2.66 1.70; H6 -1.81 -4.03 1.55; H7 -3.05 -2.79 2.56; Al(s) -1.53 0.93 -0.05; Ir(s) 1.17 0.73 -0.09; Ir(s) -0.37 -1.76 -0.18; Al(s) -3.22 -1.55 -0.02; Ir(s) -2.18 -4.01 -0.09"}}, "run_times": ["a search for a fragment's poses with the learned potential PET-MAD (71 atoms): 250 s on 16 vCPUs (AMD EPYC).", "a search for a step's saddles with the learned potential PET-MAD (71 atoms): 426 s on 16 vCPUs (AMD EPYC).", "rev-vdW-DF2 search for a saddle and its ends in our DFT code, with the learned potential PET-MAD choosing the steps, 2 runs (71 atoms): 310 to 880 s each on 16 vCPUs (AMD EPYC, Intel Xeon).", "rev-vdW-DF2 relaxation of a slab in our DFT code (64 atoms): 18 s on 16 vCPUs (AMD EPYC).", "rev-vdW-DF2 single point on a slab in our DFT code, with a search for lower electronic states, 3 runs (64 to 71 atoms): 18 to 297 s each on 16 vCPUs (AMD EPYC, Intel Xeon).", "r²SCAN+rVV10 single point on a slab in our DFT code, with a search for lower electronic states, 2 runs (64 to 71 atoms): 67 to 128 s each on 16 vCPUs (AMD EPYC, Intel Xeon).", "optB88-vdW single point on a slab in our DFT code, with a search for lower electronic states, 2 runs (64 to 71 atoms): 24 to 64 s each on 16 vCPUs (AMD EPYC).", "RPBE single point on a slab in our DFT code, with a search for lower electronic states, 2 runs (64 to 71 atoms): 18 to 53 s each on 16 vCPUs (AMD EPYC, Intel Xeon).", "searches for saddles and their ends with a learned potential, and not DFT (71 atoms): 4 s on one shared H100.", "rev-vdW-DF2 force constants of an adsorbate by finite differences in our DFT code, 2 runs (71 atoms): 203 to 220 s each on 16 vCPUs (AMD EPYC, Intel Xeon)."]}